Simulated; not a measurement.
{"formula": "MgAu4Ga", "space_group": "Cmmm", "property": "relaxed structure and formation energy", "method": {"name": "r²SCAN", "program": "dft", "known_error": "On alloys and other crystals with few anions or none in our tests, it missed measured formation enthalpies by 0.05 eV per atom and volumes by 1.5% on average. Its competing phases and elements may have used any of our builds. Put on one zero, their energies agreed within 0.13 meV per atom in nine of ten, but about one magnetic run in fifty ended in another state."}, "notes": ["A learned potential took the relaxation's first steps, and DFT finished it. No distortion of lower symmetry was looked for, except any that an order of spins or orbitals brings, so the crystal may be unstable against one.", "The values with spin–orbit coupling rest on a further run, with no atom moved. All the others leave it out.", "The hull is built from a list of measured and predicted phases of these elements, in the same method. Most of those were relaxed by a learned potential and then loosely by DFT, which in a few left the potential's cell as it was.", "In our tests the cohesive energies of 22 transition metals missed by 0.4 eV per atom on average, and a compound carries its elements' errors in proportion.", "The states at the Fermi level are averaged over about 0.1 eV.", "A label such as Au1 counts that element's sites, in the structure's order.", "The formation energy is relative to hcp Mg, fcc Au and α-Ga.", "Our list of phases has no other structure of this formula, so none was compared."], "values": {"formation_energy_eV_per_atom": -0.287, "energy_above_hull_meV_per_atom": 58, "cohesive_energy_eV_per_atom": 3.33, "band_gap_eV": 0.0, "states_at_fermi_level_per_eV_per_atom": 0.27, "unenhanced_sommerfeld_coefficient_mJ_per_K2_per_mol_of_atoms": 0.62, "density_g_per_cm3": 14.23, "volume_Å3_per_atom": 17.15, "magnetic_order": "none", "formation_energy_with_spin_orbit_eV_per_atom": -0.29, "band_gap_with_spin_orbit_eV": 0.0, "states_at_fermi_level_with_spin_orbit_per_eV_per_atom": 0.27, "dimensions_of_bonding": 3, "is_polar": false, "nearest_neighbours_Å": {"Au–Ga": 2.78, "Mg–Au": 2.78}, "neighbours": {"Mg": "10 Au (4 at 2.78, 4 at 2.79 and 2 at 3.05 Å)", "Au1": "3 Mg (2 at 2.78 and 1 at 3.05 Å), 2 Ga at 2.79 Å and 5 Au (1 at 2.84, 2 at 2.90 and 2 at 2.91 Å)", "Au2": "3 Ga (2 at 2.78 and 1 at 3.05 Å), 2 Mg at 2.79 Å and 5 Au (1 at 2.84, 2 at 2.90 and 2 at 2.91 Å)", "Ga": "10 Au (4 at 2.78, 4 at 2.79 and 2 at 3.05 Å)"}, "shortest_distances_of_other_pairs_Å": {"Mg–Ga": 3.39}, "lowest_mixture_of_other_formulas": [{"formula": "MgAu3", "space_group": "Cmcm", "share_of_atoms": 0.667, "formation_energy_eV_per_atom": -0.408, "structure_is_from": "the Materials Project"}, {"formula": "AuGa", "space_group": "Pnma", "share_of_atoms": 0.333, "formation_energy_eV_per_atom": -0.219, "structure_is_from": "the Materials Project"}], "energy_above_that_mixture_meV_per_atom": 58}, "structure": {"cell": {"a": 4.784, "b": 8.945, "c": 4.809}, "sites": [["Mg", "2a", 0, 0, 0], ["Au", "4i", 0, 0.3412, 0], ["Au", "4j", 0, 0.1586, 0.5], ["Ga", "2c", 0.5, 0, 0.5]], "relaxed_in": "r²SCAN", "before_relaxation": {"source": "a calculated one from the Alexandria database", "space_group": "Cmmm", "cell": {"a": 4.79, "b": 9.375, "c": 4.712}, "sites": [["Mg", "2a", 0, 0, 0], ["Au", "4i", 0, 0.3427, 0], ["Au", "4j", 0, 0.1559, 0.5], ["Ga", "2c", 0.5, 0, 0.5]]}}, "notes_on_the_results": {"notes": ["No lower state came from starting with parallel spins."]}, "run_times": {"relaxation_and_ground_state": ["The learned potential PET-MAD, first guess at the structure, which DFT may not use (6 atoms): 12 s on 4 vCPUs (Intel Xeon).", "r²SCAN single point, 5 runs (6 atoms): from 7 s (96 k-points, spin-polarised) to 14 s (800 k-points) on 4 vCPUs (AMD EPYC), summing to 49 s.", "r²SCAN relaxation, 2 runs (6 atoms): 9 s (448 k-points, 5 steps) and 13 s (800 k-points, 6 steps) on 16 vCPUs (AMD EPYC).", "r²SCAN single point with band energies (6 atoms, 448 k-points, bands at 357 k-points): 9 s on 16 vCPUs (AMD EPYC).", "r²SCAN single point with density of states (6 atoms, 216 k-points, 1,728-point k-mesh for the density of states): 12 s on 4 vCPUs (AMD EPYC).", "r²SCAN+SOC single point with density of states (6 atoms, 216 k-points, 1,728-point k-mesh for the density of states): 20 s on 16 vCPUs (AMD EPYC).", "Together these used 18 vCPU-minutes."]}}